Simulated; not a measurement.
{"step": "NiCl2* + Si* → NiCl* + SiCl*", "face": "NiSi(010)", "about": "Part of a network of reactions for the thermal atomic layer deposition of NiSi on itself. The slab was cut from the crystal at rev-vdW-DF2's lattice (a = 5.156, b = 3.364, c = 5.600 Å), and is 6.7 Å thick, with its lowest 40% of atoms held and Ni and Si outermost. In rev-vdW-DF2 its surface energy is 16% above that of the lowest face that was tried, (111), at chemical potentials midway between those of the film's equilibria with its two neighbouring solids. In rev-vdW-DF2's tests of this slab with Cl, CO and an adatom, a finer k-mesh than the energies' moved an energy of adsorption by up to 0.01 eV (0.9%), a wider cell (where the site was the same) by 0.05 eV (3.9%), and more held layers by 0.03 eV (2.3%), where the percentages are of those energies' mean size. Large adsorbates in the wide cell also shift the top atoms sideways, by up to 0.5 Å, which those tests don't cover. ", "method": "Plane-wave PAW DFT in our DFT code. rev-vdW-DF2 made the structures and vibrations, from starts that learned potentials proposed, and r²SCAN+rVV10, optB88-vdW and RPBE are single points on those structures. optB88-vdW is close kin to rev-vdW-DF2, so their agreement shows little, and RPBE has no dispersion, so it binds large fragments too weakly. A star marks what is adsorbed. Each fragment is alone in its cell on a clean face, where a film that grows is crowded and rough. Energies are electronic, with no zero-point energy unless they say so. The slab is Ni40Si40, with its lowest 32 atoms held, in a cell of 1.16 nm² by 22.5 Å, with a dipole correction. Its k-mesh is 2×2 shifted for structures and 3×3 shifted for energies, which are extrapolated from a Gaussian smearing of 0.2 eV. Each energy had a search for lower electronic states. rev-vdW-DF2's also tested for a magnet, and the other methods have spin only where it found one. Wavenumbers are with the slab held still, so by the reduced mass the stretch of a bond to one of its atoms is too low, by up to about half where that atom is much the lighter. Reactants and products are each at their lowest found, and apart, from runs that aren't among those timed here. For a metal complex that any cycle doses, a whole silane, H2, O2, O3 and N2O, that is only among the forms in which it lands from the gas. Atoms count as bonded within 1.22 times the sum of their covalent radii plus 0.1 Å, and hollows of different stacking aren't told apart.", "search": "The learned potential PET-MAD began 36 scans and 80 guesses with the bonds half made, and refined the lowest, which it also tried at 24 other places. Another learned potential climbed from 32 copies of the lowest tops. DFT tried 3 of the lowest paths, and a lower one may exist. Moves between sites and conformers are taken to be faster than the step. One calculator jumped between all these structures, which is the likely cause of any warning on its trajectory's energy.", "known_errors": ["Against 15 barriers of small molecules on Ru, Rh, Ir and NiAl, derived from measurements (three are those of functionals that match molecular beams, one of them RPBE), the mean absolute error was 0.41 eV (46% of the mean size) in rev-vdW-DF2, 0.50 (55%) in r²SCAN+rVV10, 0.35 (39%) in optB88-vdW and 0.16 (18%) in RPBE. On average rev-vdW-DF2 put the 7 from the gas 0.56 eV (77%) too low, the 5 splittings on the surface 0.29 eV (31%) too low and the 3 recombinations 0.28 eV (22%) too high. In rev-vdW-DF2, 29 differences between them of over 0.2 eV (0.87 on average) were 58% off, and 86% had the right sign. So rev-vdW-DF2 missed our pass mark (0.2 eV and 25%, with differences under 50% off and 85% right in sign). RPBE met it. Trends between faces are barely tested. No measured case had a halogen, a precursor or a large ligand, or was on Mo or a silicide.", "In all 26 whole reactions that were checked against tabulated enthalpies (of metal halides, carbonyls and RuO₄), all four methods put the way from the gaseous precursor to the film too far uphill, by a mean 1.6 to 1.9 eV a molecule (47% to 57% of the mean size). Their spread doesn't show this error, and how it's shared among the steps is unknown.", "A random 162 steps were searched again on PET-MAD alone, about three times as hard and from another seed. In rev-vdW-DF2 its top was over 0.1 eV lower (about 14% of a typical barrier) in 24, and that much higher in 11. Only 10 of the lower ones were converged saddles that lead to the products, and those were at most 0.5 eV lower.", "As a test of the program alone, VASP made r²SCAN+rVV10 single points on the same structures for 1099 steps of smaller fragments without spin. Its barriers differed from our DFT code's by a mean 0.004 eV (0.6% of their mean size), and by at most 0.03."], "outcome": "The top is a saddle that was converged on DFT's forces, with a negative curvature along its mode. DFT relaxations from its two sides gave the structures before and after it. Those could stop at 0.05 eV/Å, so either may be a shelf and no true minimum.", "top_above_the_reactants_eV": {"r²SCAN+rVV10": 0.46, "optB88-vdW": 0.25, "RPBE": 0.33}, "reaction_energy_eV": {"rev-vdW-DF2": -0.54, "r²SCAN+rVV10": -0.54, "optB88-vdW": -0.62, "RPBE": -0.69, "range": "0.15 eV, 25% of their mean size (0.08 eV without RPBE)", "signs": "agree"}, "rates": {"about": "By transition-state theory, at kT/h over the highest in free energy of the top and the two sides, with no tunnelling, diffusion or count of equivalent paths. Where two fragments meet, a constant is per site, and is to be multiplied by both coverages. The adsorbate's atoms vibrate harmonically on a rigid slab, with imaginary modes and those under 50 cm⁻¹ raised to that, which understates the entropy of what is loosely bound.", "°C": [200, 300, 400], "forward": {"rev-vdW-DF2_zero_point_change_to_the_top_eV": 0.0, "rev-vdW-DF2_prefactor_over_the_top_at_300_°C_per_s": "4.0e+12", "log10_rate_constant_per_s": {"rev-vdW-DF2": [9.0, 9.6, 10.1], "r²SCAN+rVV10": [7.7, 8.6, 9.2], "optB88-vdW": [10.0, 10.4, 10.8], "RPBE": [9.1, 9.8, 10.2], "range": [2.3, 1.8, 1.6], "range_without_RPBE": [2.3, 1.8, 1.6]}}, "backward": {"rev-vdW-DF2_zero_point_change_to_the_top_eV": -0.02, "rev-vdW-DF2_prefactor_over_the_top_at_300_°C_per_s": "2.8e+12", "log10_rate_constant_per_s": {"rev-vdW-DF2": [3.2, 4.8, 6.0], "r²SCAN+rVV10": [2.0, 3.8, 5.1], "optB88-vdW": [3.4, 5.0, 6.1], "RPBE": [1.8, 3.7, 5.0], "range": [1.6, 1.3, 1.1], "range_without_RPBE": [1.4, 1.2, 1.0]}}}, "in_rev-vdW-DF2": {"apart": {"NiCl2*": "Ni to 4 Ni and 3 Si; Cl to 1 Si; Cl to 2 Ni", "Si*": "Si to 2 Ni and 3 Si", "NiCl*": "Ni to 3 Ni and 3 Si; Cl to 1 Ni", "SiCl*": "Si to 2 Ni and 2 Si"}, "along_the_path": {"before": {"eV_against_the_top_on_the_structures_mesh": -0.2, "parting_Ni1–Cl3_Å": 2.23, "forming_Cl3–Si4_Å": 3.36, "bonded": "Ni to 1 Ni and 2 Si; Cl to 1 Si (×2); Si to 2 Ni and 1 Si"}, "top": {"eV_against_the_top_on_the_structures_mesh": 0.0, "parting_Ni1–Cl3_Å": 2.21, "forming_Cl3–Si4_Å": 2.74, "bonded": "Ni to 1 Ni and 2 Si; Cl to 1 Si; Si to 2 Ni and 1 Si"}, "after": {"eV_against_the_top_on_the_structures_mesh": -0.7, "parting_Ni1–Cl3_Å": 3.53, "forming_Cl3–Si4_Å": 2.09, "bonded": "Ni to 1 Ni and 2 Si; Cl to 1 Si; Si to 2 Ni and 1 Si"}}, "at_the_top": {"bonds_to_the_slab_Å": {"Ni1–Si(s)": [2.23, 2.31], "Ni1–Ni(s)": [2.6], "Cl2–Si(s)": [2.23], "Si4–Ni(s)": [2.31, 2.36], "Si4–Si(s)": [2.34]}, "own_bonds_Å": {"Ni1–Cl2": 2.36, "Ni1–Cl3": 2.21, "Ni1–Si4": 2.19}, "bader_charge_e": -0.74, "bader_charges_e": {"Ni1": -0.14, "Cl2": -0.64, "Cl3": -0.49, "Si4": 0.53}, "work_function_eV": {"clean": 5.01, "with_it": 5.4}, "d_band_centre_of_the_bonded_atoms_when_clean_eV": -1.77, "largest_move_of_a_slab_atom_Å": 0.18, "wavenumbers_cm-1": "71i 61 77 103 130 144 182 201 231 272 321 387", "structure_Å": "Ni1 0.00 0.00 1.41; Cl2 -0.02 -2.24 2.13; Cl3 0.75 1.15 3.14; Si4 -1.24 1.80 1.37; Si(s) 1.43 1.00 0.02; Si(s) -0.79 -1.74 0.10; Ni(s) -2.20 0.12 0.04; Si(s) -0.58 3.62 0.05; Ni(s) -2.88 2.61 -0.04"}}, "run_times": ["a search for a fragment's poses with the learned potential PET-MAD (83 atoms): 988 s on 16 vCPUs (Intel Xeon).", "a search for a step's saddles with the learned potential PET-MAD (84 atoms): 3,995 s on 16 vCPUs (Intel Xeon).", "rev-vdW-DF2 search for a saddle and its ends in our DFT code, with the learned potential PET-MAD choosing the steps, 2 runs (84 atoms): 290 to 879 s each on 16 vCPUs (AMD EPYC).", "rev-vdW-DF2 relaxation of a slab in our DFT code (80 atoms): 40 s on 16 vCPUs (Intel Xeon).", "rev-vdW-DF2 single point on a slab in our DFT code, with a search for lower electronic states, 3 runs (80 to 84 atoms): 25 to 811 s each on 16 vCPUs (AMD EPYC, Intel Xeon).", "r²SCAN+rVV10 single point on a slab in our DFT code, with a search for lower electronic states, 2 runs (80 to 84 atoms): 117 to 243 s each on 16 vCPUs (AMD EPYC, Intel Xeon).", "optB88-vdW single point on a slab in our DFT code, with a search for lower electronic states, 2 runs (80 to 84 atoms): 48 s each on 16 vCPUs (AMD EPYC, Intel Xeon).", "RPBE single point on a slab in our DFT code, with a search for lower electronic states, 2 runs (80 to 84 atoms): 28 to 47 s each on 16 vCPUs (AMD EPYC).", "searches for saddles and their ends with a learned potential, and not DFT (84 atoms): 27 s on one shared H100.", "rev-vdW-DF2 force constants of an adsorbate by finite differences in our DFT code (84 atoms): 453 s on 16 vCPUs (Intel Xeon)."]}